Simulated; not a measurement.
{"formula": "Rb4VF6", "space_group": "R-3c", "property": "relaxed structure and formation energy", "method": {"name": "r²SCAN+U (U = 1 eV on V)", "program": "dft", "known_error": "On oxides and halides with a U in our tests, it missed measured formation enthalpies by 0.03 eV per atom and volumes by 1% on average. Its competing phases and elements may have used any of our builds. Put on one zero, their energies agreed within 0.13 meV per atom in nine of ten, but about one magnetic run in fifty ended in another state."}, "notes": ["A learned potential took the relaxation's first steps, and DFT finished it. No distortion of lower symmetry was looked for, except any that an order of spins or orbitals brings, so the crystal may be unstable against one.", "The hull is built from a list of measured and predicted phases of these elements, in the same method. Most of those were relaxed by a learned potential and then loosely by DFT, which in a few left the potential's cell as it was.", "The energies of the metals with a U, and of O₂, F₂ and Cl₂, each have a shift that is fitted to measured formation enthalpies.", "In our tests on fluorides of Cr and Co, the method favoured the metal's higher valence by about 0.2 eV per metal atom, which bears on the energy above the hull.", "A label such as Rb1 counts that element's sites, in the structure's order.", "The formation energy is relative to bcc Rb, V's fitted energy and F₂'s fitted energy.", "Our list of phases has no other structure of this formula, so none was compared.", "In our tests on five chlorides and bromides, the gap in r²SCAN with a U was up to 1.5 eV too narrow. We have tested no fluoride, whose gap may be several eV too narrow.", "r²SCAN+U can choose the wrong magnetic order, or give one to a crystal that really has none."], "caution": "Some of these results are doubtful; see the notes after them.", "values": {"formation_energy_eV_per_atom": -2.964, "energy_above_hull_meV_per_atom": 14, "band_gap_eV": 1.9, "gap_is_direct": false, "least_direct_gap_eV": 1.92, "density_g_per_cm3": 3.99, "volume_Å3_per_atom": 19.16, "magnetic_order": "antiferromagnetic", "kind_of_order_is_decided_in_this_method": false, "net_moment_μB_per_formula_unit": 0.0, "dimensions_of_bonding": 3, "is_polar": false, "nearest_neighbours_Å": {"V–F": 2.11, "Rb–F": 2.71}, "neighbours": {"Rb1": "6 F at 2.71 Å", "Rb2": "8 F at 2.84 to 2.98 Å", "V": "6 F at 2.11 Å [VF₆ octahedron]", "F": "1 V at 2.11 Å and 5 Rb at 2.71 to 2.98 Å"}, "shortest_distances_of_other_pairs_Å": {"Rb–V": 3.32, "Rb–Rb": 3.82}, "lowest_mixture_of_other_formulas": [{"formula": "Rb2VF4", "space_group": "I4/mmm", "share_of_atoms": 0.636, "formation_energy_eV_per_atom": -3.034, "structure_is_by_analogy": true}, {"formula": "RbF", "space_group": "Fm-3m", "share_of_atoms": 0.364, "formation_energy_eV_per_atom": -2.881, "structure_is_from": "the Materials Project"}], "energy_above_that_mixture_meV_per_atom": 14}, "structure": {"cell": {"a": 10.486, "c": 13.283}, "sites": [["Rb", "6a", 0, 0, 0.25], ["Rb", "18e", 0.3646, 0, 0.25], ["V", "6b", 0, 0, 0], ["F", "36f", 0.0207, 0.1734, 0.408]], "relaxed_in": "r²SCAN+U (U = 1 eV on V)", "before_relaxation": {"source": "a calculated one from the Alexandria database", "space_group": "R-3c", "cell": {"a": 10.739, "c": 13.44}, "sites": [["Rb", "6a", 0, 0, 0.25], ["Rb", "18e", 0.3652, 0, 0.25], ["V", "6b", 0, 0, 0], ["F", "36f", 0.0229, 0.1738, 0.4073]]}}, "notes_on_the_results": {"notes": ["The lowest orders that were compared lie within 1 meV per magnetic atom of each other, so in this method the crystal would order only below about 10 K, if at all, unless other pairs of spins couple more strongly.", "The relaxed crystal is itself among the listed phases, one from Alexandria.", "The magnetic order is undecided, since the lowest states are too close to rank with confidence.", "The gap depends on the order: in r²SCAN+U and on the same k-points, another state, with a net moment of 3.0 μB per formula unit, has a gap that is 0.05 eV narrower.", "Occupations of the d shells' natural orbitals, out of 1 for each spin, with U = 1 eV on V: V, majority 1.00 × 2, 0.99, 0.11 × 2 and minority 0.10 × 2, 0.04 × 3.", "The band gap is indirect, from the zone-boundary point k = (0, 0.5, 1) to Γ. The least direct gap lies at Γ. Here k is in the reciprocal axes of the conventional cell."]}, "run_times": {"relaxation_and_ground_state": ["The learned potential PET-OMat, first guess at the structure, which DFT may not use (22 atoms): 8 s on 4 vCPUs (AMD EPYC).", "r²SCAN+U single point, 4 runs (22 atoms, spin-polarised): from 17 s (3×3×3 k-mesh, light settings) to 25 s (3×3×3 k-mesh) on 4 vCPUs (Intel Xeon), summing to 78 s.", "r²SCAN+U single point, 5 runs (spin-polarised): from 7 s to 39 s (both of those: 44 atoms, 8 k-points, light settings) on 16 vCPUs, summing to 90 s.", "r²SCAN+U relaxation (22 atoms, 3×3×3 k-mesh, spin-polarised, 5 steps): 8 s on 16 vCPUs (AMD EPYC).", "r²SCAN+U single point (22 atoms, 3×3×3 k-mesh, light settings): 14 s on 4 vCPUs (Intel Xeon).", "r²SCAN+U single point with band energies, 2 runs (22 atoms, 108 k-points, spin-polarised): 20 s (bands at 10 k-points) and 28 s (bands at 26 k-points) on 16 vCPUs (Intel Xeon).", "Together these used 46 vCPU-minutes."]}}